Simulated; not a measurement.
{"material": "amorphous Zr₀.₈Dy₀.₂O₁.₉ on InGaAs₂", "family": "amorphous insulators on silicon, germanium and other cubic channels", "design": {"channel": "InGaAs2", "host": "Zr", "guest": "Dy", "share": 0.2, "nitrogen": 0}, "what": "one periodic stack of amorphous Zr₀.₈Dy₀.₂O₁.₉ and InGaAs₂(001), with two interfaces", "formula": "Dy10Ga24In24Zr40As40O107", "method": "A stack is periodic, with two abrupt interfaces on InGaAs₂(001), and has no native oxide, interlayer or hydrogen. No fixed charge is added. Both of the channel's faces end in Ga and In. The insulator has just enough extra anions to take the electrons of the faces' cut bonds. The channel is an unstrained, ordered cell of eight atoms, and not a random alloy. The insulator was melted and quenched between the faces by the learned potential PET-MAD, with every mass set to 25 u, under restraints that keep the channel whole, its back bonds free of anions, the anions apart and the film unpolarised. Then r²SCAN relaxed it for up to about eight steps at one k-point, with the channel's inner planes held, and lined up the two sides by the potentials at their atoms. The insulator's edges are medians over 3 cells of the glass alone, which PET-MAD quenched and r²SCAN relaxed. They are from PBE0 with 1/ε∞ of exact exchange, in one snapshot of PET-MAD's zero-point and 300 K vibrations. The channel's edges are HSE06's at r²SCAN's lattice, with the valence edge raised as spin–orbit coupling raises r²SCAN's. The code is our DFT code, but for the channel's lattice and spin–orbit shift and the glass's ε∞, which are VASP's. VASP is version 6.6.1, in our patched build r9 for the channel, and its unpatched build for the permittivity. Stacks and cells of the glass are tested by their structures, with limits of our own, and those that fail are left out of the means. A stack fails if no chain of bonds leads through its insulator, if it holds a molecule of N₂, or if it partly crystallised. A cell of the glass fails for either of the last two reasons, and also counts as partly crystallised if neighbouring cations' bond-order vectors q₆ overlap by over 0.5 on average. One with a bond between two anions is also run in r²SCAN on 2×2×2 k-points, and fails unless it has a gap of at least 0.5 eV there. Any that fail several tests are counted under only one. The method's own check against measurements was made without these tests.", "check_against_measurements": {"summary": "This method failed its check, against internal photoemission from one group on 12 channels and photoemission from seven groups on silicon. Between channels, a change in the insulator's conduction edge over the channel's valence edge was 0.68 eV off (root mean square), where 0.5 was allowed and predicting no change gives 0.70. A change of insulator was 0.69 eV off for electrons, against 0.64, and 0.87 for holes, against 0.92. Without silica, both were about twice as far off as predicting no change. Against internal photoemission, the conduction edges of insulators other than silica lay 0.5 eV too low on silicon, on average, and 0.5 eV too high on germanium. Barriers for holes were 0.7 eV too high on average, and Al₂O₃'s and HfO₂'s on silicon 0.9 to 2.3 eV too high. Nine of the alloy channels weren't compared, SiGe among them. The channel's gap, which the barrier for electrons subtracts, is unchecked, as are the density, the permittivity and the bonds.", "properties": {}}, "known_limit": "Where our DFT code holds a lanthanide's 4f shell in the core, it uses pslibrary's PAW files with an added f projector. That projector was set by agreement with VASP, so a repeat in VASP isn't wholly independent.", "caveats": ["The potential feels no long-range field, and it sets where the ions near the interface end up, and so the interface's dipole. Melting eight pairs again in r²SCAN moved their mean barriers by up to 0.7 eV, and the standard errors leave that out.", "A stack has a gap if r²SCAN gives it over 0.3 eV at its one k-point. The others are averaged in, and the mean is unsound if they are the majority.", "The learned potential treated Dy as Y. DFT has Dy with its 4f shell in the core, so the edges leave out any 4f levels.", "By our own rule, a cell is partly crystallised if its cations' strongest Bragg peak is over half a perfect crystal's. Glassy ones have 0.15 to 0.4 of it, and some lie between.", "The hybrid's gaps of these glasses can miss those of real films by about 2 eV either way. Silica's is 9.9 eV against a measured 8.9 (Afanas'ev and Stesmans, 2000)."], "this_stack": {"electron_barrier_ev": 2.194, "hole_barrier_ev": 2.493, "r2scan_gap_at_one_k_point_ev": 1.527}, "mean_of_all_stacks": {"electron_barrier_ev": 2.265, "hole_barrier_ev": 2.423, "percent_with_a_gap": 100.0}, "stacks_in_the_mean": "10 of 10", "partly_crystallised": false, "strongest_bragg_peak_of_the_cations": 0.237, "mean_atom_of_the_channel_faces": {"bonds_to_insulator_anions": 2.062, "bonds_to_insulator_cations": 0.062, "bonds_along_the_face": 0.0, "share_with_under_four_bonds": 0.062}, "largest_force_left_ev_angstrom": 0.085, "quench_ps": 13.8, "structure_from_learned_potential": {"lattice_angstrom": [[11.782, 0.0, 0.0], [0.0, 11.782, 0.0], [0.0, 0.0, 32.987]], "sites_fractional": [["Ga", 0.9814, 0.9681, 0.4426], ["In", 0.2695, 0.2665, 0.4326], ["Ga", 0.9703, 0.494, 0.4496], ["In", 0.2685, 0.775, 0.4602], ["Ga", 0.4804, 0.0253, 0.4674], ["In", 0.7595, 0.2652, 0.4414], ["Ga", 0.4873, 0.4851, 0.4428], ["In", 0.7558, 0.7727, 0.4365], ["As", 0.104, 0.3812, 0.4035], ["As", 0.3962, 0.1107, 0.4034], ["As", 0.1245, 0.8641, 0.4043], ["As", 0.3826, 0.6365, 0.4079], ["As", 0.6155, 0.3778, 0.3973], ["As", 0.8817, 0.1186, 0.4017], ["As", 0.5985, 0.8872, 0.403], ["As", 0.887, 0.6265, 0.4008], ["Ga", 0.997, 0.2463, 0.3576], ["In", 0.2479, 0.9946, 0.3579], ["Ga", 0.0063, 0.7492, 0.3573], ["In", 0.2517, 0.5072, 0.3595], ["Ga", 0.5028, 0.2484, 0.3563], ["In", 0.7432, 0.9955, 0.3573], ["Ga", 0.5034, 0.7519, 0.3584], ["In", 0.7527, 0.5036, 0.3556], ["As", 0.1151, 0.125, 0.3125], ["As", 0.385, 0.375, 0.3125], ["As", 0.1151, 0.625, 0.3125], ["As", 0.385, 0.875, 0.3125], ["As", 0.6151, 0.125, 0.3125], ["As", 0.885, 0.375, 0.3125], ["As", 0.6151, 0.625, 0.3125], ["As", 0.885, 0.875, 0.3125], ["Ga", 0.0, 0.0, 0.2679], ["In", 0.25, 0.25, 0.2679], ["Ga", 0.0, 0.5, 0.2679], ["In", 0.25, 0.75, 0.2679], ["Ga", 0.5, 0.0, 0.2679], ["In", 0.75, 0.25, 0.2679], ["Ga", 0.5, 0.5, 0.2679], ["In", 0.75, 0.75, 0.2679], ["As", 0.1151, 0.375, 0.2232], ["As", 0.385, 0.125, 0.2232], ["As", 0.1151, 0.875, 0.2232], ["As", 0.385, 0.625, 0.2232], ["As", 0.6151, 0.375, 0.2232], ["As", 0.885, 0.125, 0.2232], ["As", 0.6151, 0.875, 0.2232], ["As", 0.885, 0.625, 0.2232], ["Ga", 0.0, 0.25, 0.1786], ["In", 0.25, 0.0, 0.1786], ["Ga", 0.0, 0.75, 0.1786], ["In", 0.25, 0.5, 0.1786], ["Ga", 0.5, 0.25, 0.1786], ["In", 0.75, 0.0, 0.1786], ["Ga", 0.5, 0.75, 0.1786], ["In", 0.75, 0.5, 0.1786], ["As", 0.1151, 0.125, 0.1339], ["As", 0.385, 0.375, 0.1339], ["As", 0.1151, 0.625, 0.1339], ["As", 0.385, 0.875, 0.1339], ["As", 0.6151, 0.125, 0.1339], ["As", 0.885, 0.375, 0.1339], ["As", 0.6151, 0.625, 0.1339], ["As", 0.885, 0.875, 0.1339], ["Ga", 0.9966, 0.006, 0.0906], ["In", 0.2571, 0.2429, 0.0901], ["Ga", 0.0047, 0.4979, 0.0898], ["In", 0.253, 0.7449, 0.089], ["Ga", 0.5076, 0.9995, 0.0892], ["In", 0.7447, 0.2552, 0.0882], ["Ga", 0.4969, 0.511, 0.0876], ["In", 0.7548, 0.7452, 0.0878], ["As", 0.1146, 0.363, 0.0493], ["As", 0.4063, 0.1372, 0.0438], ["As", 0.1272, 0.8894, 0.0478], ["As", 0.3768, 0.6249, 0.0386], ["As", 0.6211, 0.3986, 0.0424], ["As", 0.8827, 0.1281, 0.0463], ["As", 0.6216, 0.8753, 0.0442], ["As", 0.8984, 0.627, 0.0411], ["Ga", 0.0049, 0.2482, 0.9967], ["In", 0.2941, 0.983, 0.005], ["Ga", 0.0056, 0.7732, 0.0027], ["In", 0.2445, 0.4687, 0.9989], ["Ga", 0.4922, 0.291, 0.9974], ["In", 0.7644, 0.9917, 0.9984], ["Ga", 0.4895, 0.7735, 0.9995], ["In", 0.7878, 0.4843, 0.9941], ["O", 0.0552, 0.0402, 0.4834], ["O", 0.6524, 0.4884, 0.8173], ["O", 0.9141, 0.6894, 0.6869], ["O", 0.1161, 0.3085, 0.9578], ["O", 0.6933, 0.3186, 0.8847], ["Dy", 0.4291, 0.1395, 0.5784], ["O", 0.1894, 0.71, 0.5079], ["O", 0.3052, 0.2529, 0.7827], ["O", 0.7526, 0.4793, 0.5424], ["O", 0.5486, 0.4849, 0.4948], ["O", 0.8787, 0.2105, 0.5209], ["O", 0.9587, 0.7156, 0.5739], ["O", 0.8511, 0.1422, 0.8748], ["Zr", 0.388, 0.8683, 0.8313], ["O", 0.6025, 0.2863, 0.9572], ["O", 0.2741, 0.1944, 0.6139], ["Zr", 0.4836, 0.4968, 0.8271], ["O", 0.9093, 0.8908, 0.9822], ["O", 0.5904, 0.256, 0.5661], ["O", 0.2602, 0.4985, 0.5766], ["O", 0.4838, 0.7154, 0.5469], ["O", 0.6442, 0.2324, 0.4874], ["Zr", 0.8114, 0.6786, 0.7377], ["O", 0.0162, 0.4116, 0.7277], ["Zr", 0.9997, 0.245, 0.7035], ["O", 0.0787, 0.3466, 0.8162], ["O", 0.1947, 0.0631, 0.9583], ["O", 0.0191, 0.9669, 0.8947], ["O", 0.3621, 0.3027, 0.5508], ["Zr", 0.0372, 0.9792, 0.9517], ["O", 0.2817, 0.951, 0.8664], ["O", 0.5294, 0.8693, 0.7921], ["O", 0.863, 0.3361, 0.6786], ["O", 0.1193, 0.2207, 0.5439], ["O", 0.4054, 0.5869, 0.65], ["Zr", 0.0604, 0.5845, 0.7036], ["Dy", 0.8481, 0.8113, 0.5314], ["O", 0.8485, 0.8759, 0.7389], ["O", 0.5528, 0.1326, 0.8663], ["O", 0.3322, 0.6632, 0.9164], ["O", 0.1797, 0.4688, 0.8921], ["O", 0.2746, 0.7984, 0.7932], ["Zr", 0.6357, 0.6134, 0.5346], ["Zr", 0.1947, 0.1282, 0.7664], ["Zr", 0.3006, 0.1437, 0.6713], ["O", 0.9567, 0.1265, 0.9597], ["O", 0.3918, 0.8329, 0.7165], ["Dy", 0.8007, 0.2247, 0.9317], ["O", 0.3175, 0.4887, 0.8064], ["O", 0.915, 0.0791, 0.7068], ["O", 0.0275, 0.1818, 0.7627], ["O", 0.1181, 0.55, 0.9646], ["O", 0.7079, 0.9286, 0.849], ["O", 0.1776, 0.2046, 0.7092], ["O", 0.1195, 0.5783, 0.8076], ["O", 0.448, 0.1352, 0.5083], ["O", 0.5059, 0.8054, 0.6355], ["O", 0.6472, 0.2036, 0.802], ["O", 0.6112, 0.9211, 0.706], ["Zr", 0.9671, 0.4587, 0.7848], ["Zr", 0.5696, 0.2113, 0.6865], ["O", 0.0105, 0.6038, 0.8935], ["O", 0.7205, 0.7206, 0.5726], ["Zr", 0.9667, 0.2127, 0.8325], ["O", 0.7366, 0.7222, 0.7889], ["O", 0.1676, 0.7235, 0.7184], ["O", 0.7616, 0.881, 0.6437], ["O", 0.6171, 0.3574, 0.6503], ["O", 0.6858, 0.0991, 0.6662], ["Zr", 0.163, 0.6635, 0.9196], ["Dy", 0.7545, 0.5083, 0.8752], ["O", 0.0969, 0.0803, 0.8205], ["Zr", 0.7834, 0.9742, 0.6927], ["O", 0.8586, 0.3232, 0.8019], ["O", 0.3178, 0.0398, 0.7251], ["O", 0.5816, 0.0005, 0.5783], ["O", 0.6707, 0.6749, 0.8784], ["O", 0.8573, 0.084, 0.8014], ["O", 0.5268, 0.1337, 0.7406], ["O", 0.4191, 0.5894, 0.7452], ["O", 0.5591, 0.6977, 0.9588], ["O", 0.9535, 0.3289, 0.8861], ["Zr", 0.5868, 0.9442, 0.6372], ["O", 0.6609, 0.3205, 0.7226], ["Zr", 0.2208, 0.8969, 0.5961], ["Zr", 0.1203, 0.927, 0.8505], ["Dy", 0.3541, 0.3999, 0.7384], ["O", 0.1383, 0.7594, 0.8673], ["O", 0.5232, 0.4904, 0.8894], ["Dy", 0.5182, 0.0037, 0.9218], ["O", 0.5059, 0.3654, 0.7796], ["O", 0.966, 0.6241, 0.7582], ["O", 0.3561, 0.3445, 0.9716], ["Zr", 0.6947, 0.3608, 0.7806], ["Zr", 0.6711, 0.3943, 0.5925], ["O", 0.8824, 0.8673, 0.4667], ["O", 0.1214, 0.9685, 0.7471], ["O", 0.0362, 0.4188, 0.5716], ["O", 0.3971, 0.0381, 0.8008], ["Zr", 0.5334, 0.2964, 0.9008], ["O", 0.0927, 0.9699, 0.5715], ["Zr", 0.4987, 0.6699, 0.9046], ["O", 0.3936, 0.8947, 0.485], ["O", 0.5474, 0.5157, 0.5806], ["O", 0.6804, 0.6228, 0.6976], ["O", 0.4997, 0.8458, 0.8813], ["Zr", 0.7326, 0.4488, 0.6874], ["O", 0.604, 0.9667, 0.4998], ["O", 0.4202, 0.3263, 0.8512], ["Zr", 0.3852, 0.6077, 0.5934], ["O", 0.2242, 0.9556, 0.6553], ["O", 0.9995, 0.8511, 0.8109], ["Zr", 0.9572, 0.9851, 0.7677], ["Zr", 0.2674, 0.6345, 0.7699], ["Zr", 0.4969, 0.3093, 0.5091], ["O", 0.4711, 0.6713, 0.8348], ["O", 0.0358, 0.5369, 0.6468], ["Zr", 0.4887, 0.8826, 0.5373], ["Dy", 0.4979, 0.6903, 0.6914], ["Zr", 0.0059, 0.0874, 0.5357], ["O", 0.3597, 0.9599, 0.5698], ["O", 0.1004, 0.7945, 0.9567], ["Zr", 0.2542, 0.2163, 0.9361], ["O", 0.8365, 0.5108, 0.9344], ["O", 0.8953, 0.3447, 0.9754], ["Dy", 0.1083, 0.6128, 0.5525], ["Dy", 0.8392, 0.6937, 0.6245], ["O", 0.4005, 0.2748, 0.6891], ["O", 0.4644, 0.0842, 0.6493], ["O", 0.853, 0.9936, 0.5453], ["O", 0.0595, 0.2792, 0.6453], ["Zr", 0.2055, 0.3227, 0.5776], ["O", 0.7163, 0.7072, 0.493], ["O", 0.832, 0.3225, 0.5877], ["Zr", 0.0091, 0.4431, 0.9255], ["O", 0.8891, 0.5527, 0.8302], ["O", 0.249, 0.7308, 0.5937], ["O", 0.3929, 0.3608, 0.4616], ["Zr", 0.9503, 0.3974, 0.6264], ["O", 0.2183, 0.2342, 0.8794], ["Zr", 0.6414, 0.7808, 0.832], ["Zr", 0.23, 0.8805, 0.7109], ["Zr", 0.4801, 0.9681, 0.7443], ["O", 0.4235, 0.9013, 0.973], ["Zr", 0.721, 0.0908, 0.8425], ["Zr", 0.469, 0.1991, 0.8067], ["Zr", 0.0112, 0.6773, 0.8348], ["Dy", 0.7073, 0.1075, 0.5339], ["O", 0.2088, 0.5142, 0.7295], ["O", 0.6898, 0.0554, 0.945], ["O", 0.8621, 0.3883, 0.4667], ["O", 0.4209, 0.164, 0.9293], ["O", 0.7891, 0.5075, 0.6312], ["O", 0.7949, 0.4872, 0.7469], ["Zr", 0.2249, 0.3796, 0.8462], ["O", 0.0053, 0.5166, 0.503], ["Zr", 0.8975, 0.3827, 0.5298]]}, "structure_after_r2scan": {"lattice_angstrom": [[11.782, 0.0, 0.0], [0.0, 11.782, 0.0], [0.0, 0.0, 32.987]], "sites_fractional": [["Ga", 0.9766, 0.9637, 0.4429], ["In", 0.2594, 0.262, 0.4341], ["Ga", 0.9649, 0.4913, 0.4494], ["In", 0.2621, 0.7688, 0.4597], ["Ga", 0.4734, 0.0222, 0.4664], ["In", 0.7538, 0.2594, 0.4429], ["Ga", 0.4829, 0.4799, 0.4424], ["In", 0.7519, 0.7685, 0.4368], ["As", 0.099, 0.3791, 0.4035], ["As", 0.3908, 0.1129, 0.4033], ["As", 0.1209, 0.8617, 0.4041], ["As", 0.3815, 0.6343, 0.4077], ["As", 0.6133, 0.3745, 0.3976], ["As", 0.8793, 0.1166, 0.4024], ["As", 0.5958, 0.8841, 0.4032], ["As", 0.8846, 0.6259, 0.4005], ["Ga", 0.9941, 0.2439, 0.3577], ["In", 0.2458, 0.9932, 0.3582], ["Ga", 0.0038, 0.7481, 0.3569], ["In", 0.2499, 0.5046, 0.3599], ["Ga", 0.5006, 0.2475, 0.3562], ["In", 0.7415, 0.994, 0.3577], ["Ga", 0.5012, 0.7499, 0.3581], ["In", 0.7504, 0.501, 0.356], ["As", 0.1151, 0.125, 0.3125], ["As", 0.385, 0.375, 0.3125], ["As", 0.1151, 0.625, 0.3125], ["As", 0.385, 0.875, 0.3125], ["As", 0.6151, 0.125, 0.3125], ["As", 0.885, 0.375, 0.3125], ["As", 0.6151, 0.625, 0.3125], ["As", 0.885, 0.875, 0.3125], ["Ga", 0.0, 0.0, 0.2679], ["In", 0.25, 0.25, 0.2679], ["Ga", 0.0, 0.5, 0.2679], ["In", 0.25, 0.75, 0.2679], ["Ga", 0.5, 0.0, 0.2679], ["In", 0.75, 0.25, 0.2679], ["Ga", 0.5, 0.5, 0.2679], ["In", 0.75, 0.75, 0.2679], ["As", 0.1151, 0.375, 0.2232], ["As", 0.385, 0.125, 0.2232], ["As", 0.1151, 0.875, 0.2232], ["As", 0.385, 0.625, 0.2232], ["As", 0.6151, 0.375, 0.2232], ["As", 0.885, 0.125, 0.2232], ["As", 0.6151, 0.875, 0.2232], ["As", 0.885, 0.625, 0.2232], ["Ga", 0.0, 0.25, 0.1786], ["In", 0.25, 0.0, 0.1786], ["Ga", 0.0, 0.75, 0.1786], ["In", 0.25, 0.5, 0.1786], ["Ga", 0.5, 0.25, 0.1786], ["In", 0.75, 0.0, 0.1786], ["Ga", 0.5, 0.75, 0.1786], ["In", 0.75, 0.5, 0.1786], ["As", 0.1151, 0.125, 0.1339], ["As", 0.385, 0.375, 0.1339], ["As", 0.1151, 0.625, 0.1339], ["As", 0.385, 0.875, 0.1339], ["As", 0.6151, 0.125, 0.1339], ["As", 0.885, 0.375, 0.1339], ["As", 0.6151, 0.625, 0.1339], ["As", 0.885, 0.875, 0.1339], ["Ga", 0.9967, 0.0052, 0.0905], ["In", 0.2543, 0.2457, 0.0898], ["Ga", 0.0033, 0.499, 0.0894], ["In", 0.2522, 0.7448, 0.0889], ["Ga", 0.5056, 0.0004, 0.089], ["In", 0.7436, 0.2562, 0.0882], ["Ga", 0.4958, 0.5103, 0.0875], ["In", 0.7536, 0.7458, 0.0876], ["As", 0.1093, 0.3628, 0.0484], ["As", 0.4013, 0.1352, 0.0433], ["As", 0.1235, 0.886, 0.0475], ["As", 0.374, 0.6231, 0.0382], ["As", 0.6165, 0.3957, 0.0419], ["As", 0.8795, 0.1252, 0.0462], ["As", 0.6173, 0.8739, 0.0439], ["As", 0.8947, 0.6251, 0.0405], ["Ga", 0.9976, 0.244, 0.9963], ["In", 0.2887, 0.9801, 0.0046], ["Ga", 0.0002, 0.772, 0.0021], ["In", 0.2399, 0.4689, 0.9981], ["Ga", 0.4856, 0.2863, 0.9967], ["In", 0.7596, 0.9892, 0.9978], ["Ga", 0.4846, 0.7721, 0.999], ["In", 0.7806, 0.482, 0.9936], ["O", 0.048, 0.0377, 0.4838], ["O", 0.6413, 0.4826, 0.8171], ["O", 0.8998, 0.685, 0.6879], ["O", 0.107, 0.3027, 0.9571], ["O", 0.6836, 0.3167, 0.8844], ["Dy", 0.4171, 0.1334, 0.5778], ["O", 0.1839, 0.702, 0.5073], ["O", 0.2957, 0.2415, 0.7822], ["O", 0.7437, 0.4735, 0.542], ["O", 0.5407, 0.4803, 0.4948], ["O", 0.8659, 0.2064, 0.5189], ["O", 0.9517, 0.7121, 0.5735], ["O", 0.8398, 0.1394, 0.8751], ["Zr", 0.3815, 0.8561, 0.8302], ["O", 0.5968, 0.2841, 0.9568], ["O", 0.2631, 0.1869, 0.6143], ["Zr", 0.4728, 0.4891, 0.827], ["O", 0.9037, 0.8886, 0.9817], ["O", 0.5782, 0.2507, 0.5658], ["O", 0.2501, 0.4931, 0.5771], ["O", 0.4751, 0.7103, 0.5456], ["O", 0.6326, 0.2262, 0.487], ["Zr", 0.7994, 0.6723, 0.7384], ["O", 0.0046, 0.4064, 0.7264], ["Zr", 0.9883, 0.2383, 0.7018], ["O", 0.0699, 0.3383, 0.8156], ["O", 0.1871, 0.0601, 0.9589], ["O", 0.0148, 0.9671, 0.8935], ["O", 0.3485, 0.2957, 0.5503], ["Zr", 0.0297, 0.9782, 0.9507], ["O", 0.2727, 0.9436, 0.863], ["O", 0.5237, 0.8522, 0.79], ["O", 0.8515, 0.3302, 0.6777], ["O", 0.1033, 0.2188, 0.5449], ["O", 0.3967, 0.58, 0.649], ["Zr", 0.0478, 0.5787, 0.7034], ["Dy", 0.8385, 0.8073, 0.5321], ["O", 0.8356, 0.871, 0.738], ["O", 0.5457, 0.1291, 0.8671], ["O", 0.3217, 0.66, 0.9159], ["O", 0.1728, 0.4616, 0.8912], ["O", 0.2661, 0.7922, 0.7905], ["Zr", 0.6271, 0.608, 0.5341], ["Zr", 0.1788, 0.1236, 0.7649], ["Zr", 0.2922, 0.1331, 0.6711], ["O", 0.9465, 0.123, 0.9584], ["O", 0.3834, 0.8269, 0.7156], ["Dy", 0.7891, 0.2225, 0.9322], ["O", 0.3071, 0.4794, 0.8053], ["O", 0.9049, 0.074, 0.7047], ["O", 0.0137, 0.1791, 0.761], ["O", 0.1103, 0.5456, 0.9636], ["O", 0.6958, 0.9231, 0.8501], ["O", 0.1655, 0.196, 0.7072], ["O", 0.1086, 0.5731, 0.8063], ["O", 0.4365, 0.1304, 0.5076], ["O", 0.4949, 0.7991, 0.6351], ["O", 0.6378, 0.1963, 0.8015], ["O", 0.6023, 0.9146, 0.7048], ["Zr", 0.9579, 0.4492, 0.7843], ["Zr", 0.5598, 0.2044, 0.6862], ["O", 0.0013, 0.5965, 0.8925], ["O", 0.7136, 0.7138, 0.5725], ["Zr", 0.9558, 0.2067, 0.8328], ["O", 0.7443, 0.7191, 0.7927], ["O", 0.1569, 0.7161, 0.7177], ["O", 0.752, 0.8727, 0.6422], ["O", 0.608, 0.3497, 0.6499], ["O", 0.6745, 0.0914, 0.6649], ["Zr", 0.1525, 0.6598, 0.9186], ["Dy", 0.7479, 0.5021, 0.8744], ["O", 0.0851, 0.0757, 0.8189], ["Zr", 0.7749, 0.9676, 0.6909], ["O", 0.8479, 0.3167, 0.8022], ["O", 0.3078, 0.0322, 0.7261], ["O", 0.5696, 0.9947, 0.5775], ["O", 0.6602, 0.6662, 0.878], ["O", 0.8476, 0.0773, 0.8018], ["O", 0.5182, 0.1258, 0.7398], ["O", 0.4065, 0.5807, 0.7439], ["O", 0.5506, 0.6933, 0.9582], ["O", 0.9455, 0.3253, 0.8855], ["Zr", 0.5767, 0.9375, 0.6366], ["O", 0.6503, 0.3138, 0.7225], ["Zr", 0.2097, 0.8916, 0.596], ["Zr", 0.1117, 0.9214, 0.849], ["Dy", 0.3432, 0.3907, 0.7385], ["O", 0.1262, 0.7536, 0.8655], ["O", 0.5095, 0.4837, 0.8895], ["Dy", 0.5128, 0.0, 0.9214], ["O", 0.4962, 0.3588, 0.7791], ["O", 0.955, 0.6155, 0.7577], ["O", 0.3497, 0.3417, 0.9709], ["Zr", 0.6839, 0.3541, 0.7806], ["Zr", 0.6604, 0.3889, 0.5923], ["O", 0.8786, 0.862, 0.4671], ["O", 0.1083, 0.9635, 0.7461], ["O", 0.0248, 0.418, 0.5716], ["O", 0.4031, 0.0258, 0.8016], ["Zr", 0.524, 0.2932, 0.9008], ["O", 0.0814, 0.9659, 0.5716], ["Zr", 0.4885, 0.6636, 0.9045], ["O", 0.3867, 0.8904, 0.4838], ["O", 0.5371, 0.5092, 0.5797], ["O", 0.6659, 0.615, 0.6997], ["O", 0.4907, 0.8391, 0.8806], ["Zr", 0.7214, 0.4423, 0.6877], ["O", 0.5955, 0.9639, 0.4995], ["O", 0.4108, 0.3189, 0.8505], ["Zr", 0.3753, 0.603, 0.5925], ["O", 0.2161, 0.9475, 0.6556], ["O", 0.9889, 0.8466, 0.8094], ["Zr", 0.9444, 0.977, 0.7675], ["Zr", 0.2555, 0.6255, 0.7692], ["Zr", 0.4859, 0.3041, 0.5092], ["O", 0.4587, 0.6638, 0.8347], ["O", 0.0167, 0.5385, 0.6459], ["Zr", 0.4781, 0.8779, 0.5364], ["Dy", 0.4869, 0.6829, 0.6911], ["Zr", 0.9938, 0.0831, 0.5356], ["O", 0.3475, 0.9543, 0.5688], ["O", 0.0924, 0.7911, 0.9554], ["Zr", 0.2472, 0.213, 0.9367], ["O", 0.8277, 0.5058, 0.9338], ["O", 0.8881, 0.342, 0.9752], ["Dy", 0.0998, 0.6073, 0.5521], ["Dy", 0.8334, 0.6869, 0.624], ["O", 0.3907, 0.2659, 0.6891], ["O", 0.4541, 0.0769, 0.6484], ["O", 0.8419, 0.9901, 0.545], ["O", 0.0503, 0.2794, 0.6436], ["Zr", 0.1933, 0.3171, 0.5787], ["O", 0.7083, 0.7035, 0.493], ["O", 0.8214, 0.3164, 0.5871], ["Zr", 1.0, 0.4372, 0.9256], ["O", 0.8816, 0.5428, 0.8295], ["O", 0.2389, 0.7258, 0.5929], ["O", 0.3868, 0.3569, 0.4607], ["Zr", 0.9377, 0.3948, 0.6255], ["O", 0.2109, 0.2261, 0.8798], ["Zr", 0.6351, 0.7742, 0.8321], ["Zr", 0.2207, 0.8732, 0.7119], ["Zr", 0.473, 0.9589, 0.7442], ["O", 0.4187, 0.8998, 0.9723], ["Zr", 0.7115, 0.0851, 0.8429], ["Zr", 0.4607, 0.1901, 0.8064], ["Zr", 0.9989, 0.6711, 0.8333], ["Dy", 0.6938, 0.1023, 0.534], ["O", 0.1971, 0.5059, 0.7287], ["O", 0.6827, 0.0535, 0.9448], ["O", 0.8553, 0.3869, 0.4662], ["O", 0.4141, 0.1595, 0.93], ["O", 0.7756, 0.5026, 0.631], ["O", 0.7844, 0.4797, 0.7468], ["Zr", 0.2162, 0.3698, 0.8462], ["O", 0.9982, 0.5117, 0.503], ["Zr", 0.889, 0.3778, 0.529]]}, "definitions": "The barrier for holes is the channel's valence edge less the insulator's, and that for electrons is the insulator's conduction edge less the channel's. By our own rule, the glass's valence edge passes over one filled level for every 20 anions, which in oxides usually puts it 0.2 to 0.7 eV under the highest, and with nitrogen can put it further. Its conduction edge passes over up to as many empty levels that are spread over fewer than ten atoms.", "run_times": ["r²SCAN and HSE06 on the channel's crystal in our DFT code (8 atoms): 279 s on 16 vCPUs (AMD EPYC).", "melt, quench and vibrations of the glass with PET-MAD, 6 runs (87 atoms): 857 to 2,019 s each on 4 vCPUs (AMD EPYC, Intel Xeon).", "r²SCAN relaxation of the glass in our DFT code, 6 runs (87 atoms): 115 to 360 s each on 16 vCPUs (AMD EPYC, Intel Xeon).", "levels of the glass in our DFT code, once with HSE06 and twice with dielectric-dependent PBE0, 6 runs (87 atoms): 137 to 393 s each on 16 vCPUs (AMD EPYC, Intel Xeon).", "melt and quench of the insulator on the channel with PET-MAD, 10 runs (245 atoms): 745 to 2,674 s each on 16 vCPUs (AMD EPYC, Intel Xeon).", "r²SCAN relaxation of the stack in our DFT code, 10 runs (245 atoms): 249 to 800 s each on 16 vCPUs (AMD EPYC, Intel Xeon)."]}